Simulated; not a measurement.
{"formula": "Fe2NiIr", "space_group": "I4/mmm", "property": "magnetic ground state among collinear orders", "method": {"name": "r²SCAN", "program": "dft", "known_error": "On metals of V to Ni other than oxides and halides in our tests, it told rightly whether a magnet has a net moment or is an antiferromagnet in 82 of 96, made strong magnets' net moments 14% too large on average, and gave moments to 13 of 22 that have no magnetic order. Its competing phases and elements may have used any of our builds. Put on one zero, their energies agreed within 0.13 meV per atom in nine of ten, but about one magnetic run in fifty ended in another state."}, "notes": ["The moments are spins alone, and a site's is that within a sphere whose radius is about 0.4 of its atom's shortest bond.", "The values with spin–orbit coupling rest on a further run, with no atom moved and the spins started along c. All the others leave it out.", "r²SCAN puts the magnetic metals Cr, Fe and Co too low in energy beside many of their compounds, so one that has been made can seem unstable, most of all where that element is among its competing phases.", "Plain r²SCAN's moments in the antiferromagnetic metals that we tested were about right where the measured ones are large, but 1 to 2 μB too high where those are about 2 μB or less. Plain r²SCAN also gives moments, small or large, to many metals that have no magnetic order."], "caution": "Some of these results are doubtful; see the notes after them.", "structure": {"cell": {"a": 3.77, "c": 6.936}, "sites": [["Fe", "4d", 0, 0.5, 0.25], ["Ni", "2a", 0, 0, 0], ["Ir", "2b", 0, 0, 0.5]], "relaxed_in": "r²SCAN", "starting_structure": "a calculated one from the Alexandria database"}, "values": {"magnetic_order": "antiferromagnetic", "kind_of_order_is_decided_in_this_method": true, "net_moment_μB_per_formula_unit": 0.0, "site_moments_μB": {"Fe": [3.14, -3.14]}, "with_spin_orbit": {"sizes_of_spin_moments_μB": {"Fe": 3.12}}, "without_it_on_the_same_k_points": {"sizes_of_spin_moments_μB": {"Fe": 3.14}}, "list_of_orders": [{"order": "spins opposed in half of the Fe–Fe pairs at 2.73 Å and none at 3.38 Å", "energy_meV_per_magnetic_atom": -4.0}, {"order": "parallel spins", "energy_meV_per_magnetic_atom": 0}, {"order": "the ground state's order (spins opposed in all of the Fe–Fe pairs at 2.73 Å and all at 3.38 Å)", "energy_meV_per_magnetic_atom": 2.8}, {"order": "spins opposed in 1/4 of the Fe–Fe pairs at 2.73 Å and none at 3.38 Å", "energy_meV_per_magnetic_atom": 41}]}, "ground_state": {"method": "r²SCAN", "program": "dft", "energy_above_hull_meV_per_atom": 57}, "notes_on_the_results": {"notes": ["By their coarse meshes of k-points, the list's energies can be several meV off.", "Spins are opposed in all of the Fe–Fe pairs at 2.67 Å and in all at 3.47 Å. The spins form alternating (101) layers, 1.7 Å apart.", "This is the lowest state found from 11 collinear starts. The list's distances and energies, per Fe, are from rougher runs with fewer k-points, on the structure relaxed from parallel spins. With the two compared states relaxed and with the full k-points, this state lies 16.8 meV per Fe below parallel spins. The order that is lowest in the list ends 1.8 meV per Fe above this one. The list leaves out further states, from +51 up.", "This order ends lower than in the list, after a relaxation that strains the crystal by up to 2.6%."]}}